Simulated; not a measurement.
{"material": "amorphous Si₈₀Zr₂₀ oxide", "nominal_atomic_percent": {"O": 66.67, "Si": 26.67, "Zr": 6.67}, "how_its_cells_were_made": "The learned potential PET-MAD-S 1.6 cooled 6 melts of about 102 atoms (starting temperature 4100 to 4500 K) at 90 to 99 K/ps, with its pressure corrected to DFT's, to 45% of their starting temperature, and then to 300 K in a few ps. VASP, in r²SCAN+rVV10 without spin, then relaxed each glass's atoms and volume at 0 K. Springs kept the hot anions from pairing. So fast a quench leaves more disorder than a real glass has, and the composition may really crystallise or unmix.", "cell": "Number 3 of 6. One cell's values scatter about the glass's.", "atoms_in_the_cell": {"O": 66, "Si": 27, "Zr": 6}, "structure": {"method": "A learned potential's quench, last relaxed in r²SCAN+rVV10 by our DFT code.", "cubic_cell_side_angstrom": 11.276, "positions_angstrom": {"O": [[4.88, 4.61, 11.15], [4.94, 4.38, 2.57], [9.61, 0.61, 10.25], [0.07, 8.72, 10.68], [5.63, 6.69, 4.09], [2.65, 10.94, 4.97], [8.06, 0.96, 1.11], [5.01, 1.7, 3.7], [4.77, 10.99, 1.95], [11.1, 2.6, 8.35], [6.35, 9.2, 4.25], [1.28, 10.11, 2.9], [5.04, 2.21, 9.25], [5.23, 9.62, 11.01], [6.23, 4.48, 5.39], [8.75, 7.31, 7.92], [3.75, 8.6, 4.22], [2.61, 2.15, 7.93], [8.69, 9.38, 5.57], [0.57, 11.04, 9.02], [1.71, 3.79, 9.68], [0.47, 1.06, 4.11], [7.71, 6.52, 5.74], [1.75, 6.63, 10.41], [4.61, 9.53, 6.41], [11.15, 7.56, 1.8], [7.14, 9.89, 1.52], [2.67, 1.11, 2.75], [7.52, 2.46, 10.29], [9.73, 5.47, 2.8], [7.49, 8.55, 10.32], [0.04, 8.92, 5.2], [0.11, 7.59, 8.45], [1.28, 4.17, 7.02], [9.24, 4.71, 7.19], [10.09, 6.96, 5.88], [5.28, 6.75, 6.65], [9.5, 7.02, 10.25], [6.27, 4.46, 8.96], [7.01, 6.05, 10.86], [6.8, 10.97, 6.1], [4.85, 6.69, 9.42], [9.62, 0.57, 7.63], [7.38, 2.42, 7.71], [3.21, 0.19, 9.5], [9.81, 2.65, 2.75], [8.47, 7.28, 1.31], [9.76, 10.33, 1.73], [9.28, 7.95, 3.57], [9.64, 9.57, 8.87], [2.68, 6.28, 7.36], [3.43, 4.29, 5.46], [4.69, 0.62, 7.36], [0.39, 3.76, 3.67], [9.94, 2.44, 5.39], [2.72, 4.29, 1.24], [4.43, 2.25, 1.14], [8.04, 11.13, 3.65], [5.89, 9.65, 8.44], [1.45, 6.08, 5.21], [5.12, 8.36, 2.05], [11.07, 4.29, 0.95], [2.41, 8.74, 6.53], [7.13, 11.2, 10.08], [2.3, 9.0, 9.32], [1.64, 10.59, 0.18]], "Si": [[3.86, 1.34, 8.56], [10.81, 2.38, 4.06], [10.21, 11.12, 8.91], [10.55, 4.11, 2.47], [3.28, 9.55, 5.43], [8.12, 1.03, 10.77], [6.48, 9.75, 9.98], [6.2, 6.08, 5.49], [4.28, 3.88, 1.18], [5.23, 8.19, 3.66], [1.32, 3.12, 8.26], [9.72, 7.02, 2.31], [4.24, 1.18, 2.36], [9.78, 7.98, 8.97], [5.72, 5.48, 10.09], [1.89, 10.6, 9.88], [8.29, 10.92, 2.04], [9.81, 8.38, 5.0], [1.74, 0.15, 3.66], [2.29, 5.11, 6.2], [7.49, 10.18, 4.85], [6.55, 2.85, 9.01], [8.9, 6.18, 6.77], [5.54, 9.74, 1.32], [5.61, 10.61, 7.11], [1.12, 7.95, 9.8], [8.09, 7.21, 11.04]], "Zr": [[1.39, 4.85, 11.25], [9.39, 2.56, 7.25], [0.84, 7.51, 6.37], [0.24, 9.53, 1.31], [4.1, 7.62, 7.86], [4.88, 3.57, 4.33]]}}, "density": {"method": "The volume that VASP's r²SCAN+rVV10 gave after the learned potential's quench.", "known_error": "It was 4% from the measured density (root mean square) in 45 oxide glasses and dense films.", "g_per_cm3": 2.74}, "thermal_conductivity": {"method": "Calculated by the harmonic theory of Allen and Feldman, in r²SCAN+rVV10 without spin, by our plane-wave PAW DFT code. That relaxed the cell's atoms again at its volume, to 0.003 eV/Å, and found its force constants by perturbation theory, at 500 eV and Γ. They were interpolated to 4×4×4 wavevectors, with the long-ranged forces of the Born charges. A mode's diffusivity sums its couplings to the others by the heat flux, and we gave that sum's delta function a Gaussian's standard deviation of 1.4 meV, which is four spacings of the lower half of the modes. The modes have Bose–Einstein statistics, and the structure is frozen at every temperature. Anharmonicity, the long free paths of sound waves, any electrons' heat and a film's interfaces are left out.", "known_error": "It usually reads low, and it failed its check on films. For about 55 bulk oxide glasses at room temperature, it gave a median 0.8 of the measured value, and 0.65 to 1.1 for eight in ten. About a quarter of those were measured as diffusivities, which we multiplied by our own heat capacities. For 19 oxide and nitride films the median was 0.8 too, but that range was 0.5 to 1.6, and it predicted the changes between one laboratory's films no better than assuming none. In–Zn and In–Ga–Zn oxides read 0.45 to 0.75, and no oxide of Hf or Zr could be checked. Other temperatures are nearly unchecked, and the cold values can be much lower still, as Si₃N₄'s was at 100 K.", "at_300_k_w_per_m_k": 0.795, "along_x_y_and_z_at_300_k_w_per_m_k": [0.768, 0.763, 0.855], "by_temperature_w_per_m_k": {"100 K": 0.428, "150 K": 0.573, "200 K": 0.671, "250 K": 0.741, "300 K": 0.795, "400 K": 0.872, "500 K": 0.922, "600 K": 0.955}}, "dielectric_response": {"method": "Perturbation theory in r²SCAN+rVV10 by our DFT code, on a shifted 2×2×2 mesh, with the ions' part from the harmonic modes at Γ. One soft mode can dominate that part in a cell.", "known_error": "These weren't themselves checked against measurements. In 356 oxide cells both constants were a median 2% above those of a method in VASP, whose static constant erred by about 25% against measured oxides. That one was 1.6 to 1.8 times too high for five of nine films with much La or Zr, and only 0.4 to 0.6 of the four highest measured constants, those of Nb₂O₅, SrTa₂O₆, LaLuO₃ and a bismuth borate.", "electronic_dielectric_constant": 2.5, "static_dielectric_constant": 5.41, "mean_born_charges_e": {"O": -1.76, "Si": 3.35, "Zr": 4.28}}, "run_times": ["r²SCAN+rVV10 relaxation, perturbation theory with a field and Allen–Feldman sums in our DFT code (99 atoms): 536 s on 16 vCPUs (AMD EPYC)."]}